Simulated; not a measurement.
{"property": "adsorption energy", "adsorbate": "Hf(NMe2)4", "adsorbate_name": "tetrakis(dimethylamido)hafnium", "adsorbate_formula": "C8H24HfN4", "surface": "bare Ir(111)", "series": ["Adsorption of compounds of Hf on bare Ir(111), changing the ligands", "Adsorption of the compounds M(NMe2)4 on bare Ir(111), changing the central atom M", "Adsorption of Hf(NMe2)4 on the close-packed faces of bare metals, changing the metal"], "definition": "The energy of the slab with one adsorbate, less those of the relaxed clean slab and the free adsorbate, so that a negative one means binding. It has no zero-point, thermal or spin–orbit term.", "method": "Plane-wave PAW DFT, with a dipole correction and Gaussian smearing of 0.2 eV, extrapolated to none. r²SCAN+rVV10 relaxed the slabs at a cutoff of 570 eV with a shifted 2×2 mesh, and their energies are single points with a shifted 3×3 mesh. rev-vdW-DF2 and vdW-DF2 each relaxed the lowest structure and its references again, with no search of its own (so a looser form may be lower in it) and with the slab scaled to its own lattice, at 510 eV (570 for vdW-DF2). The free adsorbate is in a box, at Γ with 0.01 eV of smearing, relaxed from a conformer that the learned potential OrbMol chose. The DFT code's cutoffs are the middle of a smooth edge, and its single points have its search for lower electronic states. The slab's runs have no spin.", "slab": "The slab was cut from the bulk crystal, with 4 atomic layers. The lowest 2 are held at the bulk's places. Its cell has 64 Ir, and one adsorbate on one side, which is 0.98 per nm².", "search": "The learned potential PET-MAD with D3 and another learned potential proposed poses from 240 starts and 48 further moves. DFT took a few steps in 10 trials, and went on to relax 2. The search was for the whole molecule, and didn't look for its reactions, whose products may lie much lower. Starts were put in contact, so a barrier may lie between the gas and a structure here.", "known_errors": "Against 16 measured energies of NH₃ and small organic molecules on Cu, Ag, Au and Pt, r²SCAN+rVV10 failed our check. It missed them by 0.22 eV on average (31% of their mean), always binding too strongly, and changes between like cases by 0.22 eV (42%). The other methods' errors in the energies were 11% in rev-vdW-DF2, 34% in vdW-DF2 and 55% in RPBE (4 cases). None of those adsorbates had Hf. Against the RPA on its own structures, on Cu, Ru, Mo and TiN, r²SCAN+rVV10 bound molecules more strongly by 0.42 eV on average (44%, in 38 cases), and atoms and radicals by 0.45 eV (12%, in 17). rev-vdW-DF2 did so by 21% and 13%. In 70 random cases, two searches that were at least as thorough as this one differed by over 0.05 eV in five (by up to 1.2 eV, or about 50%), and in a sixth only one of them found a minimum with the molecule whole. So a lower structure is missed in a few per cent or more. In 25 cases, 1.3 to 2 times the area moved the energy by 0.02 eV on average (1%), and 0.19 at most. On ten metallic faces two more held layers moved CO's and O's energies by 0.06 eV on average (2%), and by 0.13 at most. ", "adsorption_energy_eV": {"r²SCAN+rVV10": -4.11, "rev-vdW-DF2": -3.41, "vdW-DF2": -2.18}, "agreement": "The 3 functionals agree on the sign. They span 1.93 eV, or 47% of r²SCAN+rVV10's value.", "log10_of_the_desorption_rate_per_s": {"about": "Only an estimate, which takes the binding energy for the barrier. Its prefactor of 1e16 per second is assumed, and could be off by two or three powers of ten. Each 0.1 eV of error in the energy is about another, and r²SCAN+rVV10 mostly binds too strongly, so the true rate is probably higher, and may lie outside the range. A reaction may come first.", "150 °C": {"r²SCAN+rVV10": -33, "range_over_the_functionals": [-33, -10]}, "300 °C": {"r²SCAN+rVV10": -20, "range_over_the_functionals": [-20, -3]}}, "in_r²SCAN+rVV10": {"geometry": {"about": "A bond here is a distance within 0.4 Å of the sum of two covalent radii, or 0.3 Å with H.", "binding": "Its Hf is bonded to 2 Ir of the surface; 2 of its N are each bonded to 1 Ir of the surface.", "bonds_to_the_surface": {"adsorbate Hf (which had bonds to 4 N) to surface Ir": {"ang": [2.85, 2.85], "bond_index_ICOBI": [0.36, 0.36]}, "adsorbate N (which had bonds to 2 C and 1 Hf) to surface Ir": {"ang": [2.12, 2.12], "bond_index_ICOBI": [0.49, 0.49]}}, "height_of_its_lowest_N_over_the_outermost_Ir_ang": 2.28, "its_most_changed_bonds_free_and_adsorbed_ang": {"Hf–N": [[2.035, 2.345], [2.034, 2.343], [2.034, 2.05], [2.034, 2.049]], "C–N": [[1.445, 1.467], [1.445, 1.467], [1.449, 1.467], [1.449, 1.467]]}, "largest_move_in_the_slab_but_for_H_ang": {"Ir": 0.18}, "shortest_distance_to_its_periodic_images_ang": 3.25}, "parts_of_the_energy_eV": {"straining_the_slab": 0.38, "straining_the_adsorbate": 3.05, "between_its_periodic_images_without_the_slab": -0.07, "joining_the_two_in_those_shapes": -7.47}, "rVV10's_term_within_the_whole_eV": -1.52, "bader_charges_e": {"net_on_the_adsorbate's_atoms": 0.42, "at_its_closest_bonds_before_and_after": {"adsorbate Hf (which had bonds to 4 N)": [2.4, 2.36], "adsorbate N (which had bonds to 2 C and 1 Hf)": [-1.27, -1.1], "surface Ir": [-0.07, -0.33]}}, "dipole_of_the_free_adsorbate_debye": 0.01, "work_function_clean_and_covered_eV": [5.63, 3.97], "d_band_centre_of_the_clean_site_from_the_fermi_level_eV": {"Ir": -2.32}, "other_relaxed_structures": [{"binding": "Its Hf is bonded to 1 Ir of the surface; 3 of its N are each bonded to 1 Ir of the surface.", "closest_bonds": ["adsorbate Hf (which had bonds to 4 N) to surface Ir, 2.82 Å", "adsorbate N (which had bonds to 2 C and 1 Hf) to surface Ir, 2.20 Å"], "energy_from_the_same_zero_eV": -3.95}], "structure": {"about": "In Å, from the slab's nearest atom, with z along the outward normal.", "cell_ang": [[10.844, 0.0, 0.0], [-5.422, 9.391, 0.0], [0.0, 0.0, 31.0]], "adsorbate": ["Hf 2.04 -1.18 2.33", "C 5.23 -1.66 2.70", "N 4.07 -2.34 2.12", "C 4.06 -3.70 2.68", "H 5.13 -1.62 3.79", "H 6.17 -2.20 2.45", "H 5.33 -0.64 2.32", "H 4.95 -4.26 2.34", "H 3.17 -4.25 2.36", "H 4.09 -3.65 3.77", "C 2.23 0.42 4.91", "N 2.80 0.25 3.58", "C 3.79 1.29 3.36", "H 1.88 1.45 5.06", "H 1.37 -0.24 5.07", "H 2.97 0.21 5.70", "H 4.22 1.21 2.35", "H 4.61 1.23 4.09", "H 3.34 2.29 3.44", "C 0.03 1.34 2.68", "N 0.02 -0.02 2.12", "C -1.15 -0.69 2.70", "H 0.92 1.89 2.36", "H 0.01 1.29 3.77", "H -0.86 1.90 2.35", "H -1.05 -0.73 3.79", "H -2.08 -0.16 2.45", "H -1.24 -1.71 2.32", "C 0.28 -3.65 3.35", "N 1.28 -2.62 3.57", "C 1.86 -2.80 4.89", "H -0.16 -3.57 2.35", "H 0.72 -4.66 3.42", "H -0.53 -3.59 4.09", "H 2.71 -2.14 5.05", "H 1.12 -2.59 5.69", "H 2.20 -3.83 5.04"], "nearest_atoms_of_the_slab": ["Ir 0.00 0.00 0.00", "Ir 4.08 -2.35 0.00", "Ir 5.44 0.02 -0.19", "Ir -1.36 -2.37 -0.19", "Ir 5.45 -4.71 -0.18", "Ir -1.36 2.36 -0.18", "Ir 1.38 2.36 -0.19", "Ir 2.70 -4.71 -0.19", "Ir -2.72 0.00 -0.18", "Ir 6.80 -2.36 -0.18", "Ir 0.01 -4.70 -0.18", "Ir 4.08 2.35 -0.18", "Ir 1.35 -2.38 -0.16", "Ir 2.74 0.03 -0.16", "Ir -2.70 -4.70 -0.18", "Ir 6.78 2.35 -0.17"]}}, "as_the_other_functionals_relaxed_it": {"rev-vdW-DF2": {"lattice_longer_by_percent": 0.6, "bond_from_its_Hf_to_Ir_ang": 2.87}, "vdW-DF2": {"lattice_longer_by_percent": 4.0, "bond_from_its_Hf_to_Ir_ang": 2.99}}, "orbital_levels_from_the_vacuum_eV": {"about": "An empty level within 1.2 eV of the vacuum is left out.", "r²SCAN+rVV10": {"free_adsorbate": {"highest_filled": -4.74}}}, "runs_below": "They are those on the slab with its adsorbate, and any that ran out of memory. The references' had like inputs, and are left out with their warnings. The first steps were stopped after six on purpose, which the DFT code can call a failure.", "run_times": ["run in the DFT code that needed more memory, 2 runs: 73 to 841 s each on 8 vCPUs (AMD EPYC).", "relaxations with a learned potential, and not DFT (101 atoms): 54 s on one shared H100.", "search for poses with the learned potential PET-MAD-S 1.6.0 and D3 (101 atoms): 1,412 s on 16 vCPUs (AMD EPYC).", "r²SCAN+rVV10 first steps from several poses in the DFT code, 3 runs (101 atoms): 550 to 1,137 s each on 8 vCPUs (AMD EPYC).", "r²SCAN+rVV10 relaxation, 2 runs (101 atoms): 107 to 114 s each on 8 vCPUs (AMD EPYC).", "r²SCAN+rVV10 single point (101 atoms): 685 s on 16 vCPUs (AMD EPYC).", "r²SCAN+rVV10 single point (101 atoms): 595 s on 8 vCPUs (AMD EPYC).", "rev-vdW-DF2 relaxation (101 atoms): 822 s on 8 vCPUs (AMD EPYC).", "rev-vdW-DF2 single point (101 atoms): 109 s on 16 vCPUs (AMD EPYC).", "vdW-DF2 relaxation (101 atoms): 443 s on 8 vCPUs (AMD EPYC).", "vdW-DF2 single point (101 atoms): 137 s on 16 vCPUs (AMD EPYC)."]}